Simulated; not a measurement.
{"formula": "Ta2PdS6", "space_group": "C2/m", "property": "point defect", "of": {"defect": "S vacancy", "site": ["S", "4i", 0.3397, 0, 0.4592]}, "method": {"name": "HSE06 supercell at one k-point, with the atoms held where r²SCAN+rVV10 left them after a search in PBEsol, and corrected for its size", "program": "VASP 6.6.1, with our DFT code for the band gap and the permittivities, and pydefect 0.10.1 for the correction", "known_error": "Seven anion vacancies' levels were 0.5 eV from measured ones on average; those tests had no host whose gap r²SCAN closes."}, "notes": ["A shallow level's depth isn't the hybrid's own, since the model takes its mass and permittivity from the study in r²SCAN.", "The values leave out spin–orbit coupling."], "caution": "Some of these results are doubtful; see the notes after them.", "structure": {"cell": {"a": 11.893, "b": 3.278, "c": 9.992, "beta": 115.71}, "sites": [["Pd", "2a", 0, 0, 0], ["Ta", "4i", 0.3151, 0, 0.7059], ["S", "4i", 0.0128, 0, 0.241], ["S", "4i", 0.2172, 0, 0.1277], ["S", "4i", 0.3397, 0, 0.4592]], "relaxed_in": "r²SCAN+rVV10", "starting_structure": "a measured one from the Crystallography Open Database"}, "values": {"host_band_gap_eV": 0.3, "stable_charges": [2, 1, 0], "further_charges_may_be_stable": true, "transition_levels": [{"charges": "+2/+1", "above_valence_band_eV": 0.23, "below_conduction_band_eV": 0.07, "kind": "shallow donor"}, {"charges": "+1/0", "above_valence_band_eV": 0.29, "below_conduction_band_eV": 0.02, "kind": "shallow donor"}]}, "ground_state": {"method": "r²SCAN+rVV10", "program": "our DFT code", "energy_above_hull_meV_per_atom": 0, "magnetic_order": "none"}, "notes_on_the_results": {"notes": ["Charges from +2 to 0 were calculated, in a supercell of 54 atoms whose images lie 9.8 Å apart. There, at one mean-value k-point, away from Γ, VASP relaxed seven defect structures with PBEsol, and then, with r²SCAN+rVV10, the best at each charge that the defect held. A relaxation stops, often at its first step in the second functional, once it is predicted to gain under 4 meV more in the first or 8 meV in the second, and that gain is counted. One that runs out of steps may have up to 50 meV left. The size correction (after Kumagai and Oba) uses a static permittivity of 6 to 62 by axis, from our DFT code's perturbation theory with r²SCAN. That functional gives this crystal next to no gap, so the permittivity is a rough one, from a coarse k-mesh that avoids the points of high symmetry, and with the response to a field in HSE06. Of three sites it is on the one that is lowest at a charge of +2, by 0.01 and 0.94 eV in PBEsol. Its other charges were started only there, and on another site its levels may differ.", "VASP then ran HSE06 on two of the defect's structures and on the perfect cell, with the atoms held. Those are the states that were stable in r²SCAN or might become so, and the hybrid hasn't tested any other charge. The valence-band top is the perfect cell's highest level, moved by r²SCAN's step from its k-point to the true top, and the gap of 0.3 eV is HSE06's by our DFT code.", "As the Fermi level rises through the gap, the defect's charge goes from +2 to +1, then 0. (+2/+1) is shallow: no deeper state of its electron was found, and a hydrogen-like model with a calculated band mass of 0.39 free-electron masses binds it by roughly 0.07 eV. (+1/0) is shallow: no deeper state of its electron was found, and a hydrogen-like model with a calculated band mass of 0.39 free-electron masses binds it by roughly 0.017 eV. No negative state was found to be stable in the gap.", "Counting from the valence-band top, the study from r²SCAN+rVV10's energies, in the same gap, has (+2/+1) shallow, about 0.07 eV from the conduction-band bottom by a hydrogen-like model; (+1/0) shallow, about 0.017 eV from the conduction-band bottom by a hydrogen-like model.", "At a charge of +2, its 3 nearest Ta (at first 2.48 to 2.60 Å away) move about 0.2 Å outwards, and its nearest S (at first 2.98 Å away) moves about 0.35 Å inwards.", "This method can miss carriers that trap themselves on low-spin Co in its oxides, so it may miss one on Pd here, and a shallow level may in truth be deep. No run was made at a negative charge, since the search stops where PBEsol shows no level of the defect's own for more electrons, so such a state isn't ruled out.", "With so narrow a gap in r²SCAN the bands are far from parabolic, so the band mass is rough, and so is a shallow level's depth.", "In r²SCAN+rVV10 the crystal's bands meet or nearly do, so its step to the valence-band top is rough.", "The remaining notes are on the crystal's structure and ground state.", "The ground state's bands, in r²SCAN+rVV10, touch or overlap only slightly, and that functional can close a real gap."]}, "run_times": {"this_property": ["Our DFT code, r²SCAN single point (9 atoms, 54 k-points): 6 s on 4 vCPUs (AMD EPYC).", "Our DFT code, r²SCAN single point (9 atoms, 525 k-points): 9 s on 16 vCPUs (AMD EPYC).", "Our DFT code, r²SCAN single point with band energies, 3 runs (9 atoms, 288 k-points): from 7 s (bands at 63 k-points) to 29 s (bands at 1,215 k-points) on 16 vCPUs, summing to 50 s.", "Our DFT code, r²SCAN single point with band energies (9 atoms, 288 k-points, bands at 25 k-points): 15 s on 4 vCPUs (AMD EPYC).", "Our DFT code, HSE06 single point with band energies, 3 runs (9 atoms, 108 k-points): from 2.1 min (bands at 6 k-points) to 2.4 min (bands at 11 k-points) on 16 vCPUs (AMD EPYC), summing to 6.8 min.", "Our DFT code, HSE06 single point (9 atoms, 108 k-points): 93 s on 16 vCPUs (AMD EPYC).", "Our DFT code, r²SCAN single point with band energies (9 atoms, 108 k-points, bands at 4 k-points): 9 s on 4 vCPUs (AMD EPYC).", "Our DFT code, r²SCAN DFPT permittivity and Born charges with their ground state, stopped by an error (9 atoms, 54 k-points): 68 s on 16 vCPUs (AMD EPYC).", "Our DFT code, HSE06 DFPT permittivity and Born charges with their ground state (9 atoms, 54 k-points): 29 min on 16 vCPUs (AMD EPYC).", "Our DFT code, r²SCAN DFPT Γ-point phonons with their ground state (9 atoms, 54 k-points): 3.5 min on 16 vCPUs (AMD EPYC).", "pydefect, finite-size charge corrections, 9 runs: 2 to 3 s each on 4 vCPUs (AMD EPYC), summing to 25 s.", "Its runs, timed or not, include those on the perfect crystal, and the semilocal search for the defect's structures."]}}